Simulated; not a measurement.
{"molecule": "Si(OH)2(OEt)", "what": "The cross section and rate for the ionisation of ethoxodihydroxosilicon by electrons, with its polarisability, in the gas", "formula": "C2H7O3Si", "ligands": {"OH": "hydroxo", "OEt": "ethoxo"}, "about": "Each species is calculated as one molecule in vacuum, in its lowest form found. Molecules are chosen to fill series, and some have never been made.", "series": ["The ions of Si(OEt)X2, in the gas", "The ions of Si(OH)2X, in the gas", "The ions of Si(OH)ₙ(OEt), in the gas", "The ions of Si(OH)₃₋ₙ(OEt)ₙ, in the gas", "The ions of Si(OH)2(OEt)ₙ, in the gas"], "method": {"structure": "The lowest form found of the neutral, a doublet, from starts that the learned potential OrbMol-v2 proposed. It was relaxed in ωB97X-D3(BJ), in PySCF.", "cross_section": "The binary-encounter-Bethe (BEB) model of Kim and Rudd (Phys. Rev. A 50, 3954), a formula with no fitted constant, on the binding and kinetic energies of Hartree–Fock orbitals from PySCF 2.15.1. Those are in def2-TZVP. The level with the largest share (97%) of the orbital that ωB97X-D3(BJ)'s ion lacks is moved to ωB97M-V's vertical ionisation energy, as is any that lies above that, and the others keep Hartree–Fock's energies, which are often too deep. The rates depend strongly on those levels, so they're rougher than the peak. It's the total over all the ions that a collision gives, but leaves out excitation followed by autoionisation. Orbitals of like energies are listed together. Atoms beyond Ne have that basis uncontracted, and SBKJC core potentials, after Huo and Kim (Chem. Phys. Lett. 319, 576). Ionisation from those cores is left out.", "on_G₀W₀'s_levels": "The same sum, on ωB97X-D3(BJ)'s orbitals in that basis, with their binding energies from PySCF's G₀W₀ (density-fitted, by analytic continuation), and with no level moved. Each estimates a band of the photoelectron spectrum, without spin–orbit coupling, though beyond about 20 eV a real band often breaks up into satellites. Levels that DFT puts deeper than 40 eV only keep DFT's energies, and are marked so. A level's make-up is Löwdin's, in the free atoms' orbitals. Each spin has levels of its own, which only roughly stand for the ion's multiplets.", "dipole_and_polarisability": "ωB97M-V without its VV10 term, in PySCF, with all electrons in x2c-TZVPPall and diffuse functions. The polarisability is the electronic part alone, from the dipole in small static fields."}, "checks_against_measurements": ["On 13 measured peak cross sections of main-group molecules (etchants, CO2 and halides of Si, Ga, Ge and Sn), BEB on Hartree–Fock's levels is off by a mean of 1.54 Å² (20.6%), and it misses the limits that were set beforehand (20% in values, 50% in their differences, and 85% of those with the right sign). Its mean signed error is -9.8%, and its largest is 3.71 Å². Its differences between related molecules are 38% off, and 10 of the 11 that are clearly not zero have the right sign. On those 13, BEB on G₀W₀'s levels is off by 22.7%, and misses the limits too. On 7 more (alcohols, oxides of nitrogen and C2H2), which are too few to judge, the two are off by 12.5% and 20.6%, or 16.1% and 19.5% with a rough value for SiMe4.", "The rates, and the cross sections away from the peak, aren't checked.", "On 240 measured photoelectron bands up to 20 eV, of 50 small closed-shell molecules with no metal (matched in order), G₀W₀ is off by a mean of 0.24 eV (1.6%) and at most 1.0 eV, which passes the limit of 3% that was set beforehand. On 58 measured first bands of closed shells, many with heavy atoms, G₀W₀ is off by a mean of 0.15 eV (1.3%) and at most 0.5 eV, which passes the limit of 3% that was set beforehand. Radicals' aren't checked.", "On 16 measured polarisabilities (of hydrides, halides, three metallocenes and OsO4), ωB97M-V is off by a mean of 0.31 Å³ (3.6%), which passes the limit of 6% that was set beforehand, as do its trends. It had no case like this one, so this counts as unchecked."], "vertical_ionisation_energy_eV": {"ωB97M-V": 7.79, "PBE0-D3(BJ)": 7.95, "r²SCAN-D4": 7.89, "B2GP-PLYP-D3(BJ)": 7.87, "CCSD(T)": 7.89}, "Hartree–Fock_orbitals_[binding_eV,kinetic_eV,electrons]": [[9.1, 32.0, 1, "moved to the ionisation energy"], [12.4, 50.1, 2], [12.8, 41.4, 2], [13.9, 58.1, 1], [14.1, 46.5, 3], [14.4, 53.4, 2], [14.7, 39.6, 2], [15.1, 52.7, 1], [15.4, 54.6, 2], [16.0, 43.0, 1], [16.0, 47.4, 1], [16.4, 46.8, 1], [17.4, 35.4, 2], [18.3, 43.2, 2], [19.1, 48.6, 2], [20.6, 43.1, 2], [23.0, 38.5, 2], [27.5, 39.2, 2], [36.3, 72.2, 4], [37.2, 66.5, 2], [306.1, 436.0, 4], [559.4, 794.4, 6]], "BEB_cross_section_Å²": {"8 eV": 0.0245, "10 eV": 0.27, "12 eV": 0.494, "15 eV": 1.18, "20 eV": 3.53, "30 eV": 7.61, "50 eV": 11.4, "70 eV": 12.5, "100 eV": 12.6, "200 eV": 10.5, "500 eV": 6.35, "1000 eV": 3.9}, "its_peak": {"eV": 85, "Å²": 12.7}, "BEB_rate_coefficient_for_Maxwellian_electrons_m³_per_s": {"kT = 2 eV": {"value": 3.3e-16, "with_the_methods'_highest_and_lowest_ionisation_energies": [3e-16, 3.3e-16]}, "kT = 3 eV": {"value": 2.2e-15, "with_the_methods'_highest_and_lowest_ionisation_energies": [2.1e-15, 2.2e-15]}, "kT = 5 eV": {"value": 1.4e-14, "with_the_methods'_highest_and_lowest_ionisation_energies": [1.3e-14, 1.4e-14]}, "kT = 10 eV": {"value": 7.6e-14, "with_the_methods'_highest_and_lowest_ionisation_energies": [7.5e-14, 7.6e-14]}}, "on_G₀W₀'s_levels": {"G₀W₀_levels_[binding_eV,kinetic_eV,electrons,make-up]": [[8.2, 35.3, 1, "31% O 2p, 30% Si 3p"], [11.1, 55.4, 1, "66% O 2p, 20% C 2p"], [11.3, 54.2, 1, "62% O 2p, 21% C 2p"], [11.8, 47.1, 2, "44% O 2p, 28% H 1s"], [12.6, 60.0, 2, "96% O 2p"], [12.8, 57.1, 2, "82% O 2p"], [13.3, 45.1, 2, "47% O 2p, 29% C 2p"], [13.7, 43.4, 2, "45% O 2p, 29% C 2p"], [13.8, 39.1, 1, "38% C 2p, 31% O 2p"], [14.0, 49.6, 2, "64% O 2p"], [14.7, 41.1, 1, "49% C 2p, 34% O 2p"], [14.7, 44.5, 2, "49% O 2p, 28% C 2p"], [16.1, 34.1, 2, "49% C 2p, 23% O 2p"], [16.9, 43.4, 2, "48% O 2p, 28% C 2p"], [17.8, 49.5, 2, "69% O 2p"], [19.1, 43.4, 2, "58% O 2p"], [20.8, 39.8, 2, "30% C 2s, 27% H 1s"], [24.2, 40.7, 2, "51% C 2s, 25% H 1s"], [31.2, 72.8, 4, "72% O 2s"], [31.8, 66.2, 2, "66% O 2s"], [280.1, 435.5, 4, "99% C 1s", "DFT's"], [523.0, 793.8, 6, "100% O 1s", "DFT's"]], "BEB_cross_section_Å²": {"10 eV": 0.186, "12 eV": 0.455, "15 eV": 1.62, "20 eV": 4.53, "30 eV": 9.09, "50 eV": 13.2, "70 eV": 14.3, "100 eV": 14.3, "200 eV": 11.7, "500 eV": 7.05, "1000 eV": 4.31}, "its_peak": {"eV": 82, "Å²": 14.4}, "BEB_rate_coefficient_for_Maxwellian_electrons_m³_per_s": {"kT = 2 eV": 3.2e-16, "kT = 3 eV": 2.5e-15, "kT = 5 eV": 1.7e-14, "kT = 10 eV": 9.1e-14}, "agreement": "Its first level, at 8.18 eV, is 5% above ωB97M-V's vertical ionisation energy. Its peak is 14% above that on Hartree–Fock's levels, and its rate at kT = 3 eV is 15% above theirs."}, "in_ωB97M-V": {"dipole_moment_D": 1.04, "mean_polarisability_Å³": 10.2}, "atoms_in_ωB97X-D3(BJ)_Å": "Si 0.000 0.000 0.000; O -1.356 0.934 0.071; H -1.384 1.611 0.756; O -0.167 -1.057 -1.256; H -0.886 -1.695 -1.195; C 2.711 0.540 -2.241; C 2.567 0.455 -0.732; O 1.292 0.952 -0.316; H 2.576 1.577 -2.582; H 1.957 -0.091 -2.735; H 3.713 0.198 -2.549; H 2.704 -0.586 -0.389; H 3.331 1.070 -0.229", "run_times": ["ωB97X-D3(BJ) relaxations of a neutral species, with its vibrations, and its single points in four functionals and with spin–orbit coupling, and its ions at that structure, its Hartree–Fock orbitals and its dipole in small fields, in PySCF (13 atoms): 1,006 s on 4 vCPUs (Intel Xeon).", "ωB97X-D3(BJ) single points of a neutral and its cation, with the neutral's Hartree–Fock orbitals and G0W0 levels, in PySCF (13 atoms): 62 s on 4 vCPUs (AMD EPYC)."]}